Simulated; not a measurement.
{"formula": "Mo2Ni5Pt2", "space_group": "C2/m", "property": "orbital make-up of the electronic states", "method": {"name": "r²SCAN, with Löwdin's projections of the states", "program": "our DFT code", "known_error": "In our tests on 61 crystals, our DFT code and VASP agreed within 0.05 eV on a centre and 1 point on a share nine times in ten, but another choice of orbitals often changes a share by 10 to 60% of itself, and typically moves a centre by 0.1 eV, or by 0.3 for an early metal's d and 0.7 for a metal's p."}, "notes": ["Our DFT code projects the states on free atoms' orbitals, made orthogonal by Löwdin's method, and our own script averages over energy, so counts and shares are approximate.", "A shell's centre is the mean energy of the middle 80% of its filled states, over all its element's atoms, and its marks are the means around their 10% and 90% points. Its count includes its share of the bonds, so a formally empty shell has one too.", "Energies are from the Fermi level, and states are counted down to −12 eV, or −17 for Mo 4d. A shell may have gaps between its marks, so its centre is a mean and needn't be a level. Weight in a distant band can pull a mark far out, and the centre too.", "Densities of states are of both spins, and are converged to about 5%, except beside narrow peaks and in dips. Those at the Fermi level are averaged over about 0.1 eV, so beside a steep edge they take in its tail.", "The rest of the states lies in shells that aren't named, such as most elements' outer s, or in no orbital, as between the atoms. Most metals' empty p shells aren't projected on, so their neighbours' counts and shares take in part of that weight.", "These states are calculated without spin–orbit coupling, which would split Pt 5d."], "structure": {"cell": {"a": 11.074, "b": 3.718, "c": 5.849, "beta": 108.95}, "sites": [["Mo", "4i", 0.4362, 0, 0.6791], ["Ni", "2a", 0, 0, 0], ["Ni", "4i", 0.2173, 0, 0.3305], ["Ni", "4i", 0.3375, 0, 0.9922], ["Pt", "4i", 0.1149, 0, 0.6755]], "relaxed_in": "r²SCAN", "starting_structure": "a calculated one from the Alexandria database"}, "values": {"filled_shells": {"Mo 4d": {"electrons_per_atom": 5.3, "centre_eV": -3.42, "lower_mark_eV": -6.0, "upper_mark_eV": -0.7}, "Ni 3d": {"electrons_per_atom": 8.8, "centre_eV": -2.12, "lower_mark_eV": -4.1, "upper_mark_eV": -0.7}, "Pt 5d": {"electrons_per_atom": 8.9, "centre_eV": -4.29, "lower_mark_eV": -6.1, "upper_mark_eV": -1.4}}, "states_at_the_fermi_level_per_eV_per_atom": 1.01, "mean_states_per_eV_per_atom_in_ranges_from_the_fermi_level": {"−1.5 to 0 eV": 1.37, "−0.3 to 0 eV": 0.93, "0 to 0.3 eV": 1.03, "0 to 1.5 eV": 0.9}, "shares_at_the_fermi_level_percent": {"Ni 3d": 50, "Mo 4d": 33, "Pt 5d": 10, "the rest": 8}, "states_at_the_fermi_level_per_eV_per_atom_of_its_element": {"Mo 4d": 1.49, "Ni 3d": 0.9, "Pt 5d": 0.45}}, "ground_state": {"method": "r²SCAN", "program": "our DFT code", "energy_above_hull_meV_per_atom": 95, "magnetic_order": "none"}, "notes_on_the_results": {"notes": ["Within 1.5 eV of the Fermi level the density of states, per eV and atom and averaged over about 0.1 eV, is highest (1.93) at the lower end of that range. Within 1.5 eV of the Fermi level it is lowest (0.71) at the upper end of that range."]}, "run_times": {"this_property": ["Our DFT code, r²SCAN single point with density of states (9 atoms, 700 k-points, 4,332-point k-mesh for the density of states): 99 s on 16 vCPUs (Intel Xeon)."]}}